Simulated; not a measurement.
{"formula": "K2TeCl6", "space_group": "P2_1/c", "property": "large polarons", "method": {"name": "r²SCAN+rVV10, by Fröhlich's model and Feynman's solution of it, from the band masses, the Born charges and the vibrations at Γ, with the response to a field in r²SCAN", "program": "dft", "known_error": "In our tests on six simple semiconductors and halides, the electrons' coupling lay within 20% of the value that follows from measurements in five (listed by Devreese, arXiv:cond-mat/0004497) and was half of it in CuCl (whose measured phonon we took from memory), and holes, edges of d or f bands and compounds of Pb, Bi or Po weren't tested."}, "notes": ["Spin–orbit coupling is left out. Where an edge is made of the levels of Te, other than s levels, it can change that carrier's mass severalfold, and the other values change with the mass.", "Masses are in electron masses, at the polar phonons' energy from each band edge, and α is the Fröhlich coupling. The model leaves out short-range forces, which can trap a carrier whatever its α.", "Here k is in the reciprocal vectors of the cell that is given.", "The remaining notes are on the crystal's structure and ground state.", "The gap of a halide in r²SCAN+rVV10 is typically 25 to 35% too narrow, by our tests.", "With spin–orbit coupling a gap in r²SCAN+rVV10 is usually too narrow, so it needn't be nearer the real one than the gap without."], "caution": "Some of these results are doubtful; see the notes after them.", "structure": {"cell": {"a": 6.997, "b": 7.328, "c": 12.099, "beta": 124.46}, "sites": [["K", "4e", 0.2713, 0.0683, 0.7505], ["Te", "2a", 0, 0, 0], ["Cl", "4e", 0.1769, 0.0079, 0.2507], ["Cl", "4e", 0.229, 0.7095, 0.0335], ["Cl", "4e", 0.3353, 0.1957, 0.0387]], "relaxed_in": "r²SCAN+rVV10", "starting_structure": "a calculated one from the Materials Cloud three-dimensional crystals database, as copied in the data set Massive Atomic Diversity"}, "values": {"electron_frohlich_coupling": 3.56, "electron_polaron_binding_meV": 104, "electron_polaron_mass_m_e": 2.1, "hole_frohlich_coupling": 6.39, "hole_polaron_binding_meV": null, "hole_polaron_mass_m_e": null, "mean_longitudinal_polar_phonon_meV": 28}, "ground_state": {"method": "r²SCAN+rVV10", "program": "dft", "energy_above_hull_meV_per_atom": 0, "magnetic_order": "none"}, "notes_on_the_results": {"notes": ["ε∞ is 3.23 and ε₀ is 6.74, and 1/ε∞ − 1/ε₀, as a mean over directions, is 0.161. The longitudinal polar modes that screen most lie between 13 and 37 meV.", "Electrons, at the zone-boundary point k = (0.5, 0, 0): the conductivity mass is 0.91, and α uses ⟨√m⟩² = 0.94. Summed over the polar modes, α is 3.56, and with a mean phonon of 28 meV the length √(ħ/2mω) is 12.1 Å. The polaron is bound by 104 meV, and its mass is 2.1. Another valley at the zone-boundary point k = (0, 0.5, 0.5), 0.12 eV further from the gap, is left out.", "Holes, at Γ: the conductivity mass is 2.4, and α uses ⟨√m⟩² = 3.0. Summed over the polar modes, α is 6.39, and with a mean phonon of 28 meV the length √(ħ/2mω) is 6.7 Å. The polaron is bound by 200 meV, and its mass is 99. With the band's anisotropy, the coupling is taken to add to the polaron's mass as α = 8.37 would in a round band. By direction and band, the masses run from about 1.0 to 6.8 or more, so one mass stands for them only roughly. The polaron's binding and mass count as no value, since so strongly coupled a carrier may well trap itself and hop, which a large polaron's model doesn't describe."]}, "run_times": {"this_property": ["r²SCAN+rVV10 finite-difference Γ-point phonons with their ground state (18 atoms, 24 k-points): 1.8 min on 16 vCPUs (AMD EPYC).", "r²SCAN DFPT permittivity and Born charges with their ground state (18 atoms, 24 k-points, further k-points of its own for the field's response): 19 s on 16 vCPUs (AMD EPYC).", "r²SCAN+rVV10 single point with band energies, 6 runs (18 atoms, 24 k-points): from 6 s (bands at 15 k-points) to 24 s (bands at 105 k-points) on 16 vCPUs (AMD EPYC), summing to 73 s.", "r²SCAN+rVV10 single point with band energies, 2 runs (18 atoms, 24 k-points): 12 s (bands at 1 k-point) and 14 s (bands at 6 k-points) on 4 vCPUs (AMD EPYC).", "Together these used 55 vCPU-minutes."]}}